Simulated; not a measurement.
{"formula": "Si2ON2", "space_group": "Cmc2_1", "property": "a dopant's or impurity's charge states, levels and formation energy", "of": {"defect": "Ba on Si's site"}, "series": ["Guests on Si's site in Si2ON2 (Cmc2_1)", "Ba on Si's site in different crystals"], "results": {"r²SCAN": {"method": {"name": "r²SCAN supercell at one k-point, searched from several starting structures in PBEsol, corrected for its size, and set against HSE06's band edges, with the energies of the states that are stable or nearly so from a larger supercell of 160 atoms", "program": "VASP 6.6.1 for the supercells and the alignment of the band edges, and our DFT code for the host's permittivities, gap in HSE06 and competing phases, with our own scripts for the search, the relaxations and the size correction", "known_error": "As it's run here, against 16 measured levels of s and p elements on a site (12 in Si or Ge), this method was 0.09 eV off on average, or 7% of the gap (34% at worst), where guessing mid-gap is 31% off. That passed our mark. It gave no value for 2 more. The tests of the method as it's run here weren't blind: the calculation, and our rules for which values count, were refined after results on those cases had been seen, though nothing was fitted to them. Formation energies were checked only for 8 interstitial 3d metals in Si, and were 0.43 eV (16%) from measured ones on average, and mostly too low.", "formation_energies": "They are VASP's, all lowered by 0.08 eV, which is our DFT code's difference from it on single points at a charge of −2, each with its own elements. That is because VASP's PAW files here are lighter."}, "values": {"host_band_gap_in_HSE06_eV": 6.62, "stable_charges": [0, -1, -2], "further_charges_may_be_stable": true, "transition_levels": [{"charges": "0/-1", "above_valence_band_eV": 2.0, "below_conduction_band_eV": 4.61}, {"charges": "-1/-2", "above_valence_band_eV": 3.04, "below_conduction_band_eV": 3.58}], "formation_energy_with_fermi_level_at_valence_band_top_eV": {"0": 8.82, "-1": 10.82, "-2": 13.86}, "formation_energy_with_fermi_level_in_mid_gap_eV": 7.25, "growth_for_these_energies": {"favours_the_defect": "most", "chemical_potentials_from_elements_at_0_K_eV": {"Ba": -3.15, "Si": -1.6}, "in_equilibrium_with": ["N₂ gas at 1000 K and 1 bar", "solid Si₃N₄ from the Materials Project", "solid Ba₃Si₆O₉N₄ from the Materials Project"]}, "unpaired_electrons": {"0": 2, "-1": 1, "-2": 0}, "capture_of_a_carrier": {"charge_before": -1, "captures": "electron", "zero_phonon_line_eV": 3.58, "relaxation_energy_eV": 1.15, "mean_phonon_energy_meV": 87, "huang_rhys_factor": null, "classical_barrier_to_nonradiative_capture_eV": 1.27, "emission_peak_if_radiative_eV": 2.42, "emission_width_at_300_K_eV": 0.77}}, "bader_charges": {"method": "Bader's partition of r²SCAN's density in our DFT code, on VASP's structures and spins, in units of e. They are usually much smaller than formal charges.", "by_the_cell's_charge": {"+3": {"guest": 1.57, "atom_that_it_replaces": 3.26, "nearest_neighbours": [{"element": "O", "count": 2, "mean_charge": -1.62, "in_the_perfect_crystal": -1.7}, {"element": "N", "count": 2, "mean_charge": -2.39, "in_the_perfect_crystal": -2.41}]}, "+2": {"guest": 1.55, "atom_that_it_replaces": 3.26, "nearest_neighbours": [{"element": "O", "count": 2, "mean_charge": -1.62, "in_the_perfect_crystal": -1.7}, {"element": "N", "count": 2, "mean_charge": -2.34, "in_the_perfect_crystal": -2.41}]}, "+1": {"guest": 1.52, "atom_that_it_replaces": 3.26, "nearest_neighbours": [{"element": "O", "count": 2, "mean_charge": -1.48, "in_the_perfect_crystal": -1.7}, {"element": "N", "count": 3, "mean_charge": -2.31, "in_the_perfect_crystal": -2.41}]}, "0": {"guest": 1.5, "atom_that_it_replaces": 3.26, "nearest_neighbours": [{"element": "O", "count": 2, "mean_charge": -1.63, "in_the_perfect_crystal": -1.7}, {"element": "N", "count": 1, "mean_charge": -2.22, "in_the_perfect_crystal": -2.41}]}, "−1": {"guest": 1.49, "atom_that_it_replaces": 3.26, "nearest_neighbours": [{"element": "O", "count": 2, "mean_charge": -1.63, "in_the_perfect_crystal": -1.7}, {"element": "N", "count": 3, "mean_charge": -2.33, "in_the_perfect_crystal": -2.41}]}, "−2": {"guest": 1.49, "atom_that_it_replaces": 3.26, "nearest_neighbours": [{"element": "O", "count": 2, "mean_charge": -1.64, "in_the_perfect_crystal": -1.7}, {"element": "N", "count": 3, "mean_charge": -2.35, "in_the_perfect_crystal": -2.41}]}}}, "second_code": {"method": "Our DFT code repeated the stable states in r²SCAN as single points on VASP's structures and spins, with its own PAW files and its own energies of the elements. It then searched each for a lower electronic state, with the spin free and the atoms held. The structures, the band edges, any change in a larger supercell and any hydrogen-like estimate are taken from the first calculation, so those aren't checked.", "levels_above_valence_band": {"(0/−1)": {"VASP_eV": 2.0, "dft_eV": 1.99, "difference_as_percent_of_the_gap": -0.3}, "(−1/−2)": {"VASP_eV": 3.04, "dft_eV": 3.01, "difference_as_percent_of_the_gap": -0.4}}, "formation_energy_from_the_elements_in_mid_gap": {"VASP_eV": 5.78, "dft_eV": 5.7, "difference_as_percent": -1.4}, "search_by_charge": {"+3": "It found no state more than 0.05 eV lower.", "+2": "It found no state more than 0.05 eV lower.", "+1": "It found no state more than 0.05 eV lower.", "0": "It found no state more than 0.05 eV lower.", "−1": "It found no state more than 0.05 eV lower.", "−2": "It found no state more than 0.05 eV lower."}}, "g0w0": {"method": "Our DFT code ran G₀W₀ from r²SCAN, without spin–orbit coupling, on the host's own cell, with a k-mesh of 3×3×3, and on the defect's closed shells, with the supercell's 80 sites and one k-point. A closed shell's quasiparticle gives the level with the atoms held, and our own code corrects that for the cell's size, taking its charge as a point. VASP's energy of the relaxation that follows is added where an electron leaves, and subtracted where one arrives. A level that takes several electrons at once is the mean of its steps. These levels weren't converged in the cell's size or checked against measurements, and a d or f level can depend strongly on the functional from which G₀W₀ starts.", "host's_gap_eV": 7.62, "levels": {"(−1/−2)": {"r²SCAN's_level_as_percent_of_HSE06's_gap": 46, "G₀W₀'s_level_above_its_valence_band_eV": 3.33, "as_percent_of_its_gap": 44, "steps": [{"from_charge": -2, "to_charge": -1, "G₀W₀'s_level_with_the_atoms_held_eV": 2.43, "r²SCAN's_relaxation_energy_eV": 0.93, "change_in_a_larger_supercell_eV": -0.02}]}}}}, "HSE06": {"method": {"name": "HSE06 supercell at one k-point, with the atoms relaxed from where r²SCAN left them after a search in PBEsol, and also from where the other hybrid did, and from its own state with a further hole, and corrected for its size, with r²SCAN's changes of energy in a larger supercell of 160 atoms", "program": "Our DFT code, after the semilocal runs in VASP 6.6.1, with our own scripts for the search, the relaxations and the size correction", "known_error": "As it's run here, against 18 measured levels of s and p elements on a site (13 in Si or Ge), this method was 0.08 eV off on average, or 9% of the gap (36% at worst), and mostly too high, where guessing mid-gap is 32% off. That passed our mark. The tests of the method as it's run here weren't blind: the calculation, and our rules for which values count, were refined after results on those cases had been seen, though nothing was fitted to them."}, "values": {"host_band_gap_eV": 6.6, "stable_charges": null, "transition_levels": [{"charges": "+2/+1", "above_valence_band_eV": null, "below_conduction_band_eV": null}, {"charges": "+1/0", "above_valence_band_eV": null, "below_conduction_band_eV": null}, {"charges": "0/-1", "above_valence_band_eV": 1.83, "below_conduction_band_eV": 4.77}, {"charges": "-1/-2", "above_valence_band_eV": 2.88, "below_conduction_band_eV": 3.72}], "capture_of_a_carrier": {"charge_before": -1, "captures": "electron", "zero_phonon_line_eV": 3.72, "relaxation_energy_eV": 1.27, "mean_phonon_energy_meV": 89, "huang_rhys_factor": null, "classical_barrier_to_nonradiative_capture_eV": 1.17, "emission_peak_if_radiative_eV": 2.45, "emission_width_at_300_K_eV": 0.82}}}, "DD-RSH-CAM": {"method": {"name": "DD-RSH-CAM supercell at one k-point, with the atoms relaxed from where r²SCAN left them after a search in PBEsol, and also from where the other hybrid did, and corrected for its size, with r²SCAN's changes of energy in a larger supercell of 160 atoms", "program": "Our DFT code, after the semilocal runs in VASP 6.6.1, with our own scripts for the search, the relaxations and the size correction", "known_error": "As it's run here, against 16 measured levels of s and p elements on a site (13 in Si or Ge), this method was 0.10 eV off on average, or 10% of the gap (42% at worst), and mostly too high, where guessing mid-gap is 31% off. That passed our mark. It gave no value for 2 more. The tests of the method as it's run here weren't blind: the calculation, and our rules for which values count, were refined after results on those cases had been seen, though nothing was fitted to them."}, "values": {"host_band_gap_eV": 8.13, "stable_charges": null, "transition_levels": [{"charges": "+2/+1", "above_valence_band_eV": null, "below_conduction_band_eV": null}, {"charges": "+1/0", "above_valence_band_eV": null, "below_conduction_band_eV": null}, {"charges": "0/-1", "above_valence_band_eV": 3.04, "below_conduction_band_eV": 5.08}, {"charges": "-1/-2", "above_valence_band_eV": 4.03, "below_conduction_band_eV": 4.1}], "capture_of_a_carrier": {"charge_before": -1, "captures": "electron", "zero_phonon_line_eV": 4.1, "relaxation_energy_eV": 1.38, "mean_phonon_energy_meV": 93, "huang_rhys_factor": null, "classical_barrier_to_nonradiative_capture_eV": 1.34, "emission_peak_if_radiative_eV": 2.72, "emission_width_at_300_K_eV": 0.87}}}}, "agreement": "This defect has no settled list of stable charges in HSE06 or DD-RSH-CAM, so the functionals aren't compared on those, or on whether it has donor or acceptor levels. Of the levels that can be compared, (0/−1) differs most: r²SCAN, HSE06 and DD-RSH-CAM put it 30%, 28% and 37% of the way up their gaps, and differ by 9% of the gap. Levels that aren't settled in HSE06 and DD-RSH-CAM are left out of this comparison, and may differ more. These results aren't independent: the hybrids start from r²SCAN's structures and spins, from each other's, or from their own with a further hole, and try no other charge, and r²SCAN takes HSE06's band edges. At a charge of +1 their spins differ, with a net moment of 3 μB in r²SCAN, 1 μB in HSE06 and 3 μB in DD-RSH-CAM.", "formation_energy_from_the_elements_in_mid_gap": {"about": "The guest comes from its element at 0 K, and any atom that it replaces returns to its own, so no compound limits their chemical potentials. The Fermi level is in the middle of HSE06's gap, and each method has its own lowest charge there. The elements have r²SCAN's structures and magnetic orders in each method, but for weak moments and moves worth under 0.05 eV, and any change that r²SCAN found in a larger supercell is added in each, unless the notes on HSE06 say otherwise. Unless it's noted otherwise, the r²SCAN and rev-vdW-DF2 values are VASP's, shifted by our DFT code's difference from it on single points in r²SCAN. The HSE06 value comes from the same code and supercells as its levels, with no dispersion forces. The rev-vdW-DF2 value comes from single points in VASP on r²SCAN's structures and spins, at each charge within 0.5 eV of the lowest in r²SCAN. HSE06's and rev-vdW-DF2's formation energies haven't been checked against measurements.", "r²SCAN": {"program": "VASP, shifted towards our DFT code", "charge": -2, "energy_eV": 5.7}, "HSE06": {"no_value": "It isn't settled in this method."}, "rev-vdW-DF2": {"program": "VASP, shifted towards our DFT code", "charge": -2, "energy_eV": 4.99}, "agreement": {"on_the_sign": "they agree", "spread_eV": 0.71, "spread_as_percent_of_the_mean_size": 13}}, "explaining_quantities": {"about": "These are for the first supercell, and the charges that came out stable, except those whose energy is only an estimate. Each functional relaxes from the last one's structure, and stops once it's predicted to gain under 8 meV more (16 in r²SCAN, after its first step), so distances may be a few hundredths of an Å off its own minimum, or still the last one's. One k-point can split bonds that should be equal, by as much as 6% for a soft centre in a narrow gap, and so a splitting of that size doesn't show a real distortion. A guest's move off its site may be false too. Orbitals are Kohn–Sham ones at the supercell's one k-point, which misses the band edges, and count from that functional's own valence-band top with no correction for the cell's charge, so they aren't transition levels. The nearest atoms needn't all be bonded.", "host_band_edges_on_r²SCAN's_structure_with_the_mean_potentials_aligned": {"r²SCAN": {"valence_band_top_eV": 0.0, "conduction_band_bottom_eV": 5.63}, "HSE06": {"valence_band_top_eV": -0.72, "conduction_band_bottom_eV": 5.9}}, "host_static_permittivity_in_r²SCAN_principal_values": [5.4, 6.1, 6.5], "r²SCAN": {"moments_and_shares": "within VASP's atomic spheres", "nearest_atoms_of_the_replaced_atom_Å": {"O": [1.62], "N": [1.72, 1.72, 1.73]}, "by_charge": {"+3": {"is_settled": false, "nearest_atoms_Å": {"O": [2.34, 2.74], "N": [2.79, 2.85]}, "guest_off_its_site_Å": 2.34, "largest_move_of_a_host_atom_Å": 1.27, "the_cell's_moment_μB": 1, "moment_on_the_guest_μB": 0.0, "highest_filled_orbital": {"eV": 0.14, "percent_on_the_guest": 4}, "lowest_empty_orbital": {"eV": 1.14, "percent_on_the_guest": 0}}, "+2": {"is_settled": false, "nearest_atoms_Å": {"O": [2.33, 2.78], "N": [2.75, 2.83]}, "guest_off_its_site_Å": 2.21, "largest_move_of_a_host_atom_Å": 1.31, "the_cell's_moment_μB": 0, "highest_filled_orbital": {"eV": 0.75, "percent_on_the_guest": 0}, "lowest_empty_orbital": {"eV": 1.95, "percent_on_the_guest": 1}}, "+1": {"is_settled": false, "nearest_atoms_Å": {"O": [2.32, 2.62], "N": [2.65, 2.81, 2.86]}, "guest_off_its_site_Å": 2.41, "largest_move_of_a_host_atom_Å": 0.61, "the_cell's_moment_μB": 3, "moment_on_the_guest_μB": 0.01, "highest_filled_orbital": {"eV": 0.26, "percent_on_the_guest": 4}, "lowest_empty_orbital": {"eV": 0.61, "percent_on_the_guest": 3}}, "0": {"nearest_atoms_Å": {"O": [2.26, 2.66], "N": [2.68, 2.83]}, "guest_off_its_site_Å": 2.37, "largest_move_of_a_host_atom_Å": 0.69, "the_cell's_moment_μB": 2, "moment_on_the_guest_μB": 0.0, "highest_filled_orbital": {"eV": 0.68, "percent_on_the_guest": 5}, "lowest_empty_orbital": {"eV": 1.38, "percent_on_the_guest": 0}}, "-1": {"nearest_atoms_Å": {"O": [2.29, 2.67], "N": [2.66, 2.75, 2.77]}, "guest_off_its_site_Å": 2.24, "largest_move_of_a_host_atom_Å": 0.77, "the_cell's_moment_μB": 1, "moment_on_the_guest_μB": 0.0, "highest_filled_orbital": {"eV": 0.96, "percent_on_the_guest": 0}, "lowest_empty_orbital": {"eV": 1.96, "percent_on_the_guest": 0}}, "-2": {"nearest_atoms_Å": {"O": [2.33, 2.83], "N": [2.51, 2.63, 2.71]}, "guest_off_its_site_Å": 1.46, "largest_move_of_a_host_atom_Å": 1.14, "the_cell's_moment_μB": 0, "highest_filled_orbital": {"eV": 1.21, "percent_on_the_guest": 1}, "lowest_empty_orbital": {"eV": 6.16, "percent_on_the_guest": 2}}}}, "HSE06": {"moments_and_shares": "Hirshfeld's and Voronoi's, in our DFT code", "nearest_atoms_of_the_replaced_atom_Å": {"O": [1.62], "N": [1.72, 1.72, 1.73]}, "by_charge": {"+3": {"is_settled": false, "nearest_atoms_Å": {"O": [2.32, 2.72], "N": [2.79, 2.87]}, "guest_off_its_site_Å": 2.36, "largest_move_of_a_host_atom_Å": 1.3, "the_cell's_moment_μB": 1, "moment_on_the_guest_μB": 0.01, "highest_filled_orbital": {"eV": 0.12, "percent_on_the_guest": 4}, "lowest_empty_orbital": {"eV": 2.26, "percent_on_the_guest": 0}}, "+2": {"is_settled": false, "nearest_atoms_Å": {"O": [2.33, 2.74], "N": [2.71, 2.81]}, "guest_off_its_site_Å": 2.21, "largest_move_of_a_host_atom_Å": 1.34, "the_cell's_moment_μB": 0, "highest_filled_orbital": {"eV": 0.67, "percent_on_the_guest": 0}, "lowest_empty_orbital": {"eV": 3.23, "percent_on_the_guest": 2}}, "+1": {"is_settled": false, "nearest_atoms_Å": {"O": [2.28, 2.82], "N": [2.71, 2.77]}, "guest_off_its_site_Å": 2.09, "largest_move_of_a_host_atom_Å": 1.13, "the_cell's_moment_μB": 1, "moment_on_the_guest_μB": 0.04, "highest_filled_orbital": {"eV": 1.29, "percent_on_the_guest": 2}, "lowest_empty_orbital": {"eV": 4.24, "percent_on_the_guest": 4}}, "0": {"is_settled": false, "nearest_atoms_Å": {"O": [2.26, 2.66], "N": [2.68, 2.83]}, "guest_off_its_site_Å": 2.39, "largest_move_of_a_host_atom_Å": 0.67, "the_cell's_moment_μB": 2, "moment_on_the_guest_μB": 0.01, "highest_filled_orbital": {"eV": 0.6, "percent_on_the_guest": 4}, "lowest_empty_orbital": {"eV": 2.51, "percent_on_the_guest": 0}}, "-1": {"is_settled": false, "nearest_atoms_Å": {"O": [2.3, 2.66], "N": [2.65, 2.71, 2.72]}, "guest_off_its_site_Å": 2.19, "largest_move_of_a_host_atom_Å": 0.79, "the_cell's_moment_μB": 1, "moment_on_the_guest_μB": 0.0, "highest_filled_orbital": {"eV": 0.98, "percent_on_the_guest": 0}, "lowest_empty_orbital": {"eV": 3.04, "percent_on_the_guest": 0}}, "-2": {"is_settled": false, "nearest_atoms_Å": {"O": [2.31, 2.84], "N": [2.47, 2.61, 2.71]}, "guest_off_its_site_Å": 1.46, "largest_move_of_a_host_atom_Å": 1.12, "the_cell's_moment_μB": 0, "highest_filled_orbital": {"eV": 1.21, "percent_on_the_guest": 1}, "lowest_empty_orbital": {"eV": 7.12, "percent_on_the_guest": 2}}}}, "DD-RSH-CAM": {"moments_and_shares": "Hirshfeld's and Voronoi's, in our DFT code", "nearest_atoms_of_the_replaced_atom_Å": {"O": [1.61], "N": [1.72, 1.72, 1.73]}, "by_charge": {"+3": {"is_settled": false, "nearest_atoms_Å": {"O": [2.29, 2.75], "N": [2.79, 2.88]}, "guest_off_its_site_Å": 2.4, "largest_move_of_a_host_atom_Å": 1.36, "the_cell's_moment_μB": 1, "moment_on_the_guest_μB": 0.01, "highest_filled_orbital": {"eV": 0.04, "percent_on_the_guest": 3}, "lowest_empty_orbital": {"eV": 4.42, "percent_on_the_guest": 1}}, "+2": {"is_settled": false, "nearest_atoms_Å": {"O": [2.28, 2.77], "N": [2.7, 2.84]}, "guest_off_its_site_Å": 2.22, "largest_move_of_a_host_atom_Å": 1.4, "the_cell's_moment_μB": 0, "highest_filled_orbital": {"eV": 0.7, "percent_on_the_guest": 0}, "lowest_empty_orbital": {"eV": 5.18, "percent_on_the_guest": 3}}, "+1": {"is_settled": false, "nearest_atoms_Å": {"O": [2.34, 2.67], "N": [2.58, 2.79, 2.92], "Si": [2.91]}, "guest_off_its_site_Å": 2.27, "largest_move_of_a_host_atom_Å": 0.73, "the_cell's_moment_μB": 3, "moment_on_the_guest_μB": 0.07, "highest_filled_orbital": {"eV": 0.42, "percent_on_the_guest": 2}, "lowest_empty_orbital": {"eV": 4.24, "percent_on_the_guest": 8}}, "0": {"is_settled": false, "nearest_atoms_Å": {"O": [2.25, 2.7], "N": [2.65, 2.81]}, "guest_off_its_site_Å": 2.39, "largest_move_of_a_host_atom_Å": 0.61, "the_cell's_moment_μB": 2, "moment_on_the_guest_μB": 0.01, "highest_filled_orbital": {"eV": 0.57, "percent_on_the_guest": 3}, "lowest_empty_orbital": {"eV": 4.74, "percent_on_the_guest": 0}}, "-1": {"is_settled": false, "nearest_atoms_Å": {"O": [2.28, 2.69], "N": [2.65, 2.71, 2.73]}, "guest_off_its_site_Å": 2.2, "largest_move_of_a_host_atom_Å": 0.75, "the_cell's_moment_μB": 1, "moment_on_the_guest_μB": 0.0, "highest_filled_orbital": {"eV": 1.08, "percent_on_the_guest": 0}, "lowest_empty_orbital": {"eV": 5.27, "percent_on_the_guest": 0}}, "-2": {"is_settled": false, "nearest_atoms_Å": {"O": [2.29], "N": [2.46, 2.62, 2.7]}, "guest_off_its_site_Å": 1.59, "largest_move_of_a_host_atom_Å": 1.09, "the_cell's_moment_μB": 0, "highest_filled_orbital": {"eV": 1.38, "percent_on_the_guest": 1}, "lowest_empty_orbital": {"eV": 8.7, "percent_on_the_guest": 3}}}}}, "structure": {"host": {"relaxed_in": "r²SCAN", "relaxed_by": "our DFT code", "cell": {"a": 8.885, "b": 5.501, "c": 4.856}, "sites": [["Si", "8b", 0.1768, 0.1507, 0], ["O", "4a", 0, 0.2111, 0.0515], ["N", "8b", 0.2182, 0.1241, 0.6551]], "starting_structure": "a measured one from the Crystallography Open Database"}, "defect_in_r²SCAN": {"supercell_vectors_Å": [[8.885, -5.501, 0.0], [-8.885, -5.501, 0.0], [0.0, -5.501, -9.712]], "the_16_nearest_atoms_from_the_guest_by_charge_Å": {"+3, not settled": [["O", -0.42, -2.24, 0.56], ["O", -0.39, 1.71, -2.1], ["N", 2.1, 0.73, -1.69], ["N", 1.62, 2.21, 0.79], ["Si", -1.96, -2.25, 0.14], ["N", -2.76, -0.81, 0.82], ["O", -0.27, 1.5, 2.59], ["N", 1.37, -2.01, -1.85], ["N", -2.23, 1.93, 0.8], ["N", -2.71, 0.52, -1.57], ["Si", 2.68, 1.75, -0.47], ["Si", -3.18, 0.69, 0.07], ["N", 2.47, -1.99, 0.87], ["Si", 1.15, 1.93, -2.48], ["Si", 1.31, 1.92, 2.48], ["N", -2.27, -2.24, -1.57]], "+2, not settled": [["O", -0.51, -2.14, 0.79], ["N", 2.05, 0.87, -1.6], ["O", -0.43, 1.88, -2.01], ["N", 1.33, -1.86, -1.67], ["N", 1.55, 2.34, 0.88], ["Si", -2.03, -2.13, 0.29], ["N", -2.81, -0.68, 0.94], ["N", -2.73, 0.65, -1.45], ["O", -0.31, 1.63, 2.71], ["N", -2.27, 2.07, 0.91], ["Si", 2.63, 1.88, -0.37], ["N", 2.48, -1.87, 1.03], ["Si", -3.21, 0.81, 0.19], ["Si", 1.12, 2.07, -2.38], ["Si", 2.39, -0.75, -2.29], ["N", -2.3, -2.1, -1.43]], "+1, not settled": [["O", -0.41, -2.13, 0.82], ["O", -0.22, 1.6, -2.07], ["N", 2.4, -0.6, 0.94], ["N", 2.27, 0.72, -1.5], ["N", 1.75, 2.07, 0.92], ["Si", 2.77, 0.85, 0.18], ["Si", -1.95, -2.26, 0.3], ["N", 1.53, -1.99, -1.66], ["N", -2.16, 1.88, 0.95], ["N", -2.77, -0.85, 0.95], ["N", -2.65, 0.52, -1.44], ["O", -0.19, 1.48, 2.75], ["Si", -3.16, 0.68, 0.2], ["Si", 1.37, 1.97, -2.3], ["Si", -1.84, 1.82, -2.26], ["N", -2.21, -2.25, -1.41]], "0": [["O", -0.51, -1.99, 0.95], ["O", -0.21, 1.66, -2.07], ["N", 2.45, -0.55, 0.93], ["N", 2.27, 0.77, -1.51], ["N", 1.76, 2.12, 0.92], ["Si", 2.77, 0.89, 0.17], ["Si", -1.95, -2.15, 0.35], ["N", 1.55, -1.94, -1.65], ["N", -2.14, 1.95, 0.95], ["N", -2.65, 0.59, -1.44], ["N", -2.88, -0.77, 0.95], ["O", -0.18, 1.54, 2.77], ["Si", -3.16, 0.75, 0.21], ["Si", 1.38, 2.01, -2.3], ["N", -2.19, -2.17, -1.39], ["Si", -1.83, 1.88, -2.25]], "-1": [["O", -0.57, -1.89, 1.17], ["N", 2.4, -0.39, 1.07], ["O", -0.28, 1.81, -1.95], ["N", 2.2, 0.9, -1.39], ["N", 1.46, -1.81, -1.5], ["Si", -2.0, -2.04, 0.51], ["Si", 2.7, 1.03, 0.3], ["N", 1.66, 2.26, 1.03], ["N", -2.7, 0.71, -1.31], ["N", -2.93, -0.65, 1.09], ["N", -2.21, 2.08, 1.08], ["N", -2.24, -2.05, -1.24], ["Si", 1.33, 2.15, -2.17], ["Si", 2.5, -0.69, -2.11], ["Si", -3.22, 0.88, 0.34], ["O", -0.25, 1.68, 2.9]], "-2": [["O", -1.36, -0.32, 1.85], ["N", 1.86, -1.16, -1.21], ["N", 2.15, 0.45, 1.46], ["N", 1.85, 1.7, -1.02], ["O", -0.53, -2.38, -1.45], ["Si", -2.64, -0.84, 1.05], ["N", -2.7, -1.0, -0.72], ["O", -0.68, 2.53, -1.46], ["N", 0.91, -2.51, 1.4], ["Si", 2.44, 0.22, -1.82], ["Si", 2.35, 1.87, 0.67], ["Si", 1.09, -2.47, -1.78], ["Si", 0.91, 2.93, -1.75], ["Si", -2.13, -2.43, -1.56], ["N", 1.34, 3.08, 1.43], ["N", -3.23, 1.72, -0.84]]}}}, "notes": {"on all the methods": ["Charges from +4 to −2 were calculated, in a supercell of 80 atoms whose images lie 10.4 Å apart. There, at one mean-value k-point, away from Γ, VASP relaxed 135 defect structures with PBEsol, and then, with r²SCAN, the best at each charge that the defect held. A relaxation stops, often at its first step in the second functional, once it is predicted to gain under 4 meV more in the first or 8 meV in the second (16 after its first step), and that gain is counted. One that runs out of steps may have up to 50 meV left. The size correction (after Kumagai and Oba) uses a static permittivity of 5.4 to 6.5 by axis. Of the structures in PBEsol, 64 began from random distortions, at charges of +3, +2, +1, 0, −1 and −2. Where PBEsol left other forms near the best there, the lowest few were relaxed in r²SCAN too. Last, seven in PBEsol began from the best structure of a nearby charge. That stage found no clearly lower state that is counted.", "At a charge of −1, 0, +1 and +2 it has moved so far that it is really an interstitial beside a vacancy.", "This Ba has no valence electron left to give once the defect's charge is −2, so at +2 the further holes are on the host's atoms.", "Only the nearest neighbours are listed, so longer bonds may be left out.", "Every value leaves out spin–orbit coupling, which in r²SCAN hardly changes the host's gap.", "The host was relaxed with its symmetry kept. On a coarser k-mesh that both codes took, VASP's gap with the supercell's PAW files differs from our DFT code's in HSE06 by +0.005 eV (+0.1%), and in DD-RSH-CAM by +0.015 eV (+0.2%).", "DD-RSH-CAM's share of exact exchange comes from the electronic permittivity in r²SCAN, and wasn't made self-consistent. Fitted to the screening in the random-phase approximation on r²SCAN's bands, its inverse range is 1.41 Å⁻¹.", "The search can still miss a lower structure. In 91 settled defects of a random sample, twelve further random starting structures at each charge that they held lowered the least energy at some Fermi level by over 0.1 eV in 11, in r²SCAN's first supercell. The median of those falls was 0.4 eV (17% of the gap), and the largest 1.9 eV. Counting unstable charges too, 27 of 424 states fell by over 0.1 eV. This record's values include no such further random structures.", "To scale any error here, 0.1 eV is 1.5% of this crystal's gap in HSE06. The tests and other runs of ours that the methods' notes cite mostly used earlier builds of the programs."], "on r²SCAN": ["Aligned by the mean electrostatic potential, HSE06's valence-band top lies 0.72 eV below r²SCAN's, and its conduction-band bottom 0.27 eV above r²SCAN's, whose gap is 5.63 eV with the supercell's settings. Unless it is said below, a deep level stays put while those edges move, so its depth changes by that edge's shift.", "With r²SCAN, VASP also relaxed the states that are stable or nearly so in a larger supercell, of 160 atoms whose images lie 13.2 Å apart, and corrected them likewise. That changed their energies by −0.14 eV at +3, −0.02 eV at +2, −0.38 eV at +1, −0.33 eV at 0, −0.34 eV at −1 and −0.36 eV at −2. The results include those changes, while the structures and the relaxation that follows a capture are the first cell's. Any other charge takes the change of the nearest one that was repeated. Counting from the valence-band top, the first cell alone gave (+3/+2) at 0.16 eV; (+2/0) at 1.17 eV; (0/−1) at 2.02 eV; (−1/−2) at 3.06 eV. Not all of that is settled. A still larger cell might move (+3/+2), (+2/+1) and the formation energy by up to as much again, either way.", "At a charge of −2, it has 2 O at 2.33 to 2.83 Å and 3 N at 2.51 to 2.71 Å, where Si had 1 O at 1.62 Å and 3 N at 1.72 Å (of which 1 N is now 3.01 Å away), and lies 1.5 Å off the site, and one O atom has moved 1.1 Å away from the defect's site. At a charge of −1, with one unpaired electron and 71% of the atoms' spin on one N, it has 2 O at 2.29 to 2.67 Å and 3 N at 2.66 to 2.77 Å, where Si had 1 O at 1.62 Å and 3 N at 1.72 Å (of which 1 N is now 3.95 Å away), and lies 2.2 Å off the site, and one O atom has moved 0.8 Å off its site. At a charge of 0, with two unpaired electrons and 73% of the atoms' spin on two N, it has 2 O at 2.26 to 2.66 Å and 1 N at 2.68 Å, where Si had 1 O at 1.62 Å and 3 N at 1.72 Å (of which 2 N are now 2.98 to 3.97 Å away), and lies 2.4 Å off the site. At a charge of +1, with three unpaired electrons and 72% of the atoms' spin on two N and one O, it has 2 O at 2.32 to 2.62 Å and 3 N at 2.65 to 2.86 Å, where Si had 1 O at 1.62 Å and 3 N at 1.72 Å (of which 2 N are now 3.01 to 4.03 Å away), and lies 2.4 Å off the site. At a charge of +2, it has 2 O at 2.33 to 2.78 Å and 2 N at 2.75 to 2.83 Å, where Si had 1 O at 1.62 Å and 3 N at 1.72 Å (of which 2 N are now 3.27 to 3.76 Å away), and lies 2.2 Å off the site, and one N atom has moved 1.3 Å off its site, and two N have formed a bond of 1.25 Å.", "At a charge of −1 the defect can capture an electron from the conduction-band bottom, which frees 3.58 eV. The atoms then move, by 14.9 amu^½ Å in mass-weighted distance, and give 1.15 eV to phonons, so the emission peaks at 2.42 eV. Of that relaxation, 0.35 eV is the correction for the cell's size, mostly for the ions' polarisation beyond it. The motion and its forces are only those within the cell. By the forces that set off that motion, the phonons' mean energy is 87 meV. That makes the band 0.74 eV wide at half its height in the cold, and 0.77 eV at 300 K. The two states' parabolas cross 1.3 eV up, which is the classical barrier to capture without light. Any error in HSE06's gap passes into these energies. Stiff modes rule the phonons' mean energy, and far softer ones the atoms' motion, so that Huang–Rhys factor can't be trusted. The electron is taken from its band's edge, though by this method it first traps itself in this crystal, by perhaps 0.17 eV, which would lower the zero-phonon line by as much. In our tests of an earlier version of this method in GaN, emission peaks were 0.15 to 0.9 eV too low, or 4 to 26% of its gap.", "The spin isn't settled, since in the first supercell, with one unpaired electron the charge of +1 lies only about 0.15 eV higher than with three.", "At a charge of +3 the last hole lies on the host, is repelled by the defect, and is bound by less than the valence-band top moves from r²SCAN to HSE06, so that charge isn't counted. At a charge of +1, but for the move of the valence-band top to HSE06's, holes are bound hardly more deeply than in the perfect crystal, if at all, and may lie on the host. So that charge isn't counted. Whether a charge more positive than 0 is stable isn't known, since that turns on an energy that this method can't give.", "These numbers aren't settled, and are only for information. With the Fermi level at the valence-band top, the formation energy came out at 8.09 eV at a charge of +4, 6.50 eV at +3, 6.79 eV at +2 and 7.70 eV at +1. Counted from the valence-band top, the runs put the level (+3/+2) at 0.29 eV, the level (+2/+1) at 0.90 eV and the level (+1/0) at 1.12 eV.", "N₂ and O₂ are taken as no richer than at 1000 K and 1 bar, and all else is at 0 K.", "The supercell's shape and volume were held, and the strain around this Ba reaches its images, so the formation energies may be too high or too low.", "HSE06 often makes so wide a gap too narrow, by a few tenths of an eV or, in the widest, by over 2 eV, so levels may lie further from one edge or both than is given, and one just inside the true gap may be missed. The edges' error also passes into the formation energies of charged states, and of those with a shallow or localised carrier.", "The chemical potentials rest on energies at 0 K in r²SCAN, by our DFT code, of the elements, the host and any competing phases, each relaxed within its symmetry and searched for lower magnetic states in small cells. Those phases were picked from lists of known and predicted crystals by earlier calculations and learned potentials' estimates, so one may have been missed. Unmeasured cells that seem to be only the host with a little of the guest weren't counted.", "Between the charges +3 and +2 this Ba's Bader charge changes by only 0.02 e, so the carriers that make that difference probably lie mostly on the host's atoms.", "Between the charges +2 and +1 this Ba's Bader charge changes by only 0.03 e, so the carriers that make that difference probably lie mostly on the host's atoms.", "Between the charges +1 and 0 this Ba's Bader charge changes by only 0.02 e, so the carriers that make that difference probably lie mostly on the host's atoms.", "Between the charges 0 and −1 this Ba's Bader charge changes by only 0.01 e, so the carriers that make that difference probably lie mostly on the host's atoms.", "Between the charges −1 and −2 this Ba's Bader charge changes by only 0.01 e, so the carriers that make that difference probably lie mostly on the host's atoms."], "on HSE06": ["Our DFT code then relaxed the perfect cell and eleven of the defect's structures in HSE06, on the same lattice. The perfect cell's atoms hardly moved. The valence-band top and the gap of 6.60 eV are HSE06's by our DFT code for the crystal's own cell, whose atoms were relaxed likewise, but on a k-mesh and with its symmetry kept. That narrowed the gap by 0.02 eV.", "The study in r²SCAN has these doubts. At a charge of +3 the last hole lies on the host, is repelled by the defect, and is bound by less than the valence-band top moves from r²SCAN to HSE06, so that charge isn't counted. At a charge of +1, but for the move of the valence-band top to HSE06's, holes are bound hardly more deeply than in the perfect crystal, if at all, and may lie on the host. So that charge isn't counted. Whether a charge more positive than 0 is stable isn't known, since that turns on an energy that this method can't give. But for a further hole, the hybrid started only from its structures and what those became in the other hybrid, so a level beside a charge of +1 isn't settled here either.", "A charge of +3 isn't counted, since in r²SCAN the last carrier at +3 lies on the host, and is repelled by the defect.", "At each structure's end our DFT code searched for a lower electronic state, with the net spin free. The atoms were held in that search, so it can miss a state that is lower only once they have moved. For the states that count it found none more than 0.03 eV lower.", "At a charge of +1 the defect was also relaxed from the structure and spin that it first had in DD-RSH-CAM, which gave no clearly lower state that it holds tightly. At a charge of −2 the defect was also relaxed from the structure and spin that it first had in DD-RSH-CAM, which gave no clearly lower state that it holds tightly. At a charge of +1 the defect was also relaxed from this hybrid's state at a charge of 0, with a further hole put on another N nearby, which gave no clearly lower state with that hole trapped.", "With r²SCAN, VASP also relaxed the states that are stable or nearly so in a larger supercell, of 160 atoms whose images lie 13.2 Å apart, and corrected them likewise. That changed their energies by −0.14 eV at +3, −0.02 eV at +2, −0.38 eV at +1, −0.33 eV at 0, −0.34 eV at −1 and −0.36 eV at −2. HSE06 wasn't run in that cell, and its energies at those charges are given the same changes. A still larger cell might move a level by up to as much again, either way. Any other charge takes the change of the nearest one that was repeated.", "As the Fermi level rises through the gap, the defect's charge seems to go from +3 to +2, then +1, then 0, then −1, then −2. (+3/+2) isn't settled, and came out 0.18 eV above the valence-band top and 6.42 eV below the conduction-band bottom. (+2/+1) isn't settled, and came out 1.04 eV above the valence-band top and 5.55 eV below the conduction-band bottom. (+1/0) isn't settled, and came out 1.27 eV above the valence-band top and 5.32 eV below the conduction-band bottom. (0/−1) lies 1.83 eV above the valence-band top and 4.77 eV below the conduction-band bottom. (−1/−2) lies 2.88 eV above the valence-band top and 3.72 eV below the conduction-band bottom.", "Counting from the valence-band top, the study from r²SCAN's energies, in HSE06's gap of 6.62 eV on r²SCAN's structure, has (+3/+2) at 0.29 eV; (+2/+1) at 0.90 eV; (+1/0) at 1.12 eV; (0/−1) at 2.00 eV; (−1/−2) at 3.04 eV. Not all of that study's levels are settled.", "At a charge of −2, it has 1 O at 2.31 Å and 3 N at 2.47 to 2.71 Å, where Si had 1 O at 1.62 Å and 3 N at 1.72 Å (of which 1 N is now 3.01 Å away), and lies 1.5 Å off the site, and one O atom has moved 1.1 Å away from the defect's site. At a charge of −1, with one unpaired electron and 69% of the atoms' spin on one N, it has 2 O at 2.30 to 2.66 Å and 3 N at 2.65 to 2.72 Å, where Si had 1 O at 1.62 Å and 3 N at 1.72 Å (of which 1 N is now 3.95 Å away), and lies 2.2 Å off the site, and one O atom has moved 0.8 Å off its site. At a charge of 0, with two unpaired electrons and 72% of the atoms' spin on two N, it has 2 O at 2.26 to 2.66 Å and 1 N at 2.68 Å, where Si had 1 O at 1.62 Å and 3 N at 1.72 Å (of which 2 N are now 3.02 to 3.99 Å away), and lies 2.4 Å off the site. At a charge of +1, with one unpaired electron and 78% of the atoms' spin on two N, it has 1 O at 2.28 Å and 2 N at 2.71 to 2.77 Å, where Si had 1 O at 1.62 Å and 3 N at 1.72 Å (of which 2 N are now 2.99 to 3.62 Å away), and lies 2.1 Å off the site, and one Si atom has moved 1.1 Å away from the defect's site, and two N have formed a bond of 1.37 Å. At a charge of +2, it has 2 O at 2.33 to 2.74 Å and 2 N at 2.71 to 2.81 Å, where Si had 1 O at 1.62 Å and 3 N at 1.72 Å (of which 2 N are now 3.32 to 3.79 Å away), and lies 2.2 Å off the site, and one N atom has moved 1.3 Å off its site, and two N have formed a bond of 1.24 Å.", "The defect's own relaxation in HSE06 gained 0.04 eV at +4, 0.04 eV at +3, 0.05 eV at +2, 0.02 eV at +1, 0.03 eV at 0, 0.05 eV at −1 and 0.03 eV at −2.", "At a charge of −1 the defect can capture an electron from the conduction-band bottom, which frees 3.72 eV. The atoms then move, by 13.7 amu^½ Å in mass-weighted distance, and give 1.27 eV to phonons, so the emission peaks at 2.45 eV. Of that relaxation, 0.34 eV is the correction for the cell's size, mostly for the ions' polarisation beyond it. The motion and its forces are only those within the cell. By the forces that set off that motion, the phonons' mean energy is 89 meV. That makes the band 0.79 eV wide at half its height in the cold, and 0.82 eV at 300 K. The two states' parabolas cross 1.2 eV up, which is the classical barrier to capture without light. Any error in HSE06's gap passes into these energies. Stiff modes rule the phonons' mean energy, and far softer ones the atoms' motion, so that Huang–Rhys factor can't be trusted. This hybrid's light, as it's calculated here, wasn't checked against measurement.", "That near the valence-band top, and at so high a charge, (+3/+2) may not lie in the gap at all, given the error of the correction for the cell's size.", "HSE06 often makes so wide a gap too narrow, by a few tenths of an eV or, in the widest, by over 2 eV, so levels may lie further from one edge or both than is given, and one just inside the true gap may be missed.", "The search can miss holes that are trapped on separate anions, and the hybrid was given a further start for them only where its notes say so, on one choice of atoms. So a state with several holes may lie lower than any here, by some tenths of an eV or more, which would move or add levels on the valence band's side.", "A further hole began with its spin parallel to the others. "], "on DD-RSH-CAM": ["Our DFT code then relaxed the perfect cell and ten of the defect's structures in DD-RSH-CAM, on the same lattice. The perfect cell's atoms moved by up to 0.09 Å, which gained 0.27 eV, and the defect's structures were given the same moves beforehand. The valence-band top and the gap of 8.13 eV are DD-RSH-CAM's by our DFT code for the crystal's own cell, whose atoms were relaxed likewise, but on a k-mesh and with its symmetry kept. That narrowed the gap by 0.09 eV. DD-RSH-CAM's share of exact exchange falls from 100% at short range to 31% at long range, which is the inverse of the crystal's electronic permittivity, and is half way between at 0.3 Å.", "The study in r²SCAN has these doubts. At a charge of +3 the last hole lies on the host, is repelled by the defect, and is bound by less than the valence-band top moves from r²SCAN to HSE06, so that charge isn't counted. At a charge of +1, but for the move of the valence-band top to HSE06's, holes are bound hardly more deeply than in the perfect crystal, if at all, and may lie on the host. So that charge isn't counted. Whether a charge more positive than 0 is stable isn't known, since that turns on an energy that this method can't give. The hybrid started only from its structures and what those became in the other hybrid, so a level beside a charge of +1 isn't settled here either.", "A charge of +3 isn't counted, since in r²SCAN the last carrier at +3 lies on the host, and is repelled by the defect.", "At each structure's end our DFT code searched for a lower electronic state, with the net spin free. The atoms were held in that search, so it can miss a state that is lower only once they have moved. For the states that count it found none more than 0.03 eV lower.", "At a charge of +1 the defect was also relaxed from the structure and spin that it first had in HSE06, which gave no clearly lower state that it holds tightly. At a charge of −2 the defect was also relaxed from the structure and spin that it first had in HSE06, which gave no clearly lower state that it holds tightly.", "With r²SCAN, VASP also relaxed the states that are stable or nearly so in a larger supercell, of 160 atoms whose images lie 13.2 Å apart, and corrected them likewise. That changed their energies by −0.14 eV at +3, −0.02 eV at +2, −0.38 eV at +1, −0.33 eV at 0, −0.34 eV at −1 and −0.36 eV at −2. DD-RSH-CAM wasn't run in that cell, and its energies at those charges are given the same changes. A still larger cell might move a level by up to as much again, either way. Any other charge takes the change of the nearest one that was repeated.", "As the Fermi level rises through the gap, the defect's charge seems to go from +3 to +2, then +1, then 0, then −1, then −2. (+3/+2) isn't settled, and came out 1.34 eV above the valence-band top and 6.79 eV below the conduction-band bottom. (+2/+1) isn't settled, and came out 1.87 eV above the valence-band top and 6.26 eV below the conduction-band bottom. (+1/0) isn't settled, and came out 1.93 eV above the valence-band top and 6.20 eV below the conduction-band bottom. (0/−1) lies 3.04 eV above the valence-band top and 5.08 eV below the conduction-band bottom. (−1/−2) lies 4.03 eV above the valence-band top and 4.10 eV below the conduction-band bottom.", "Counting from the valence-band top, the study from r²SCAN's energies, in HSE06's gap of 6.6 eV, has (+3/+2) at 0.29 eV; (+2/+1) at 0.90 eV; (+1/0) at 1.12 eV; (0/−1) at 2.00 eV; (−1/−2) at 3.04 eV. That puts (+3/+2) 6.33 eV, (+2/+1) 5.71 eV, (+1/0) 5.49 eV, (0/−1) 4.61 eV and (−1/−2) 3.58 eV below HSE06's conduction-band bottom. Not all of that study's levels are settled.", "At a charge of −2, it has 1 O at 2.29 Å and 3 N at 2.46 to 2.70 Å, where Si had 1 O at 1.61 Å and 3 N at 1.72 Å (of which 1 N is now 3.16 Å away), and lies 1.6 Å off the site, and one O atom has moved 1.1 Å away from the defect's site. At a charge of −1, with one unpaired electron and 74% of the atoms' spin on one N, it has 2 O at 2.28 to 2.69 Å and 3 N at 2.65 to 2.73 Å, where Si had 1 O at 1.61 Å and 3 N at 1.72 Å (of which 1 N is now 3.97 Å away), and lies 2.2 Å off the site, and one O atom has moved 0.7 Å away from the defect's site. At a charge of 0, with two unpaired electrons and 76% of the atoms' spin on two N, it has 2 O at 2.25 to 2.70 Å and 1 N at 2.65 Å, where Si had 1 O at 1.61 Å and 3 N at 1.72 Å (of which 2 N are now 3.07 to 4.00 Å away), and lies 2.4 Å off the site. At a charge of +1, with three unpaired electrons and 73% of the atoms' spin on two N and one O, it has 2 O at 2.34 to 2.67 Å and 2 N at 2.58 to 2.79 Å, where Si had 1 O at 1.61 Å and 3 N at 1.72 Å (of which 2 N are now 2.92 to 3.91 Å away), and lies 2.3 Å off the site, and one O atom has moved 0.7 Å away from the defect's site. At a charge of +2, it has 2 O at 2.28 to 2.77 Å and 1 N at 2.70 Å, where Si had 1 O at 1.61 Å and 3 N at 1.72 Å (of which 3 N are now 2.84 to 3.83 Å away), and lies 2.2 Å off the site, and one N atom has moved 1.4 Å off its site, and two N have formed a bond of 1.22 Å.", "At a charge of +4 it can rearrange, but the best such structure that was found misses being stable by 0.50 eV where it comes nearest: it has 3 O at 2.45 to 2.85 Å, 3 N at 2.57 to 3.03 Å and 1 Si at 2.96 Å, where Si had 1 O at 1.61 Å, 3 N at 1.72 Å and 1 Si at 3.04 Å (of which 1 N is now 3.79 Å away), and lies 2.3 Å off the site, and one O atom has moved 1.6 Å away from the defect's site, and two N have formed a bond of 1.23 Å.", "The defect's own relaxation in DD-RSH-CAM gained 0.27 eV at +4, 0.26 eV at +3, 0.26 eV at +2, 0.45 eV at +1, 0.16 eV at 0, 0.16 eV at −1 and 0.17 eV at −2.", "At a charge of −1 the defect can capture an electron from the conduction-band bottom, which frees 4.10 eV. The atoms then move, by 11.9 amu^½ Å in mass-weighted distance, and give 1.38 eV to phonons, so the emission peaks at 2.72 eV. Of that relaxation, 0.35 eV is the correction for the cell's size, mostly for the ions' polarisation beyond it. The motion and its forces are only those within the cell. By the forces that set off that motion, the phonons' mean energy is 93 meV. That makes the band 0.84 eV wide at half its height in the cold, and 0.87 eV at 300 K. The two states' parabolas cross 1.3 eV up, which is the classical barrier to capture without light. Any error in DD-RSH-CAM's gap passes into these energies. Stiff modes rule the phonons' mean energy, and far softer ones the atoms' motion, so that Huang–Rhys factor can't be trusted. This hybrid's light, as it's calculated here, wasn't checked against measurement.", "In our tests on oxides of Zn, Cd or main-group metals, DD-RSH-CAM's gap was usually wider than the measured one, in nine of them by 0.7 eV on average. So this gap may be too wide, and levels may lie nearer one edge or both than is given.", "The search can miss holes that are trapped on separate anions, and the hybrid was given a further start for them only where its notes say so, on one choice of atoms. So a state with several holes may lie lower than any here, by some tenths of an eV or more, which would move or add levels on the valence band's side."]}, "run_times": ["HSE06 single point, with a search for lower states, in our DFT code, 2 runs (80 atoms): 199 to 262 s each on 8 vCPUs (AMD EPYC, Intel Xeon).", "HSE06 relaxation, with a search for lower states, in our DFT code, 12 runs (80 atoms): 94 to 1,936 s each on 8 vCPUs (AMD EPYC, Intel Xeon).", "HSE06 band edges of the host in our DFT code (10 atoms): 11 s on 16 vCPUs (AMD EPYC).", "HSE06 relaxation of the host's own cell in our DFT code (10 atoms): 100 s on 8 vCPUs (Intel Xeon).", "HSE06 band edges of the host in our DFT code (10 atoms): 27 s on 8 vCPUs (Intel Xeon).", "DD-RSH-CAM single point, with a search for lower states, in our DFT code, 2 runs (80 atoms): 149 to 254 s each on 8 vCPUs (AMD EPYC, Intel Xeon).", "DD-RSH-CAM relaxation, with a search for lower states, in our DFT code, 12 runs (80 atoms): 207 to 3,100 s each on 8 vCPUs (AMD EPYC, Intel Xeon).", "DD-RSH-CAM band edges of the host in our DFT code (10 atoms): 16 s on 16 vCPUs (AMD EPYC).", "DD-RSH-CAM relaxation of the host's own cell in our DFT code (10 atoms): 52 s on 8 vCPUs (AMD EPYC).", "DD-RSH-CAM band edges of the host in our DFT code (10 atoms): 79 s on 8 vCPUs (Intel Xeon).", "HSE06 single point of a reference in our DFT code, 2 runs (1 to 2 atoms): 11 to 19 s each on 8 vCPUs (AMD EPYC).", "r²SCAN single point, with a search for lower states, in our DFT code, 7 runs (80 atoms): 37 to 200 s each on 8 vCPUs (AMD EPYC, Intel Xeon).", "r²SCAN single point of a reference in our DFT code, 2 runs (1 to 2 atoms): 2 to 3 s each on 8 vCPUs (AMD EPYC).", "G₀W₀ of the host in our DFT code (10 atoms): 10 s on 16 vCPUs (AMD EPYC).", "G₀W₀ of a doped supercell in our DFT code, 2 runs (80 atoms): 55 to 149 s each on 16 vCPUs (AMD EPYC, Intel Xeon)."]}